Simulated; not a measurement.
{"formula": "Mg3Ti2O7", "space_group": "Cmc2_1", "property": "Seebeck coefficient against doping and temperature", "of": {"carriers": "electrons"}, "method": {"name": "Boltzmann equation at a constant relaxation time, on r²SCAN's bands with spin–orbit coupling", "program": "The DFT code and BoltzTraP2 26.3.1", "known_error": "In our only tests with gaps over 1 eV in r²SCAN, on three oxides and TiCoSb, whose gaps reach 2.2 eV, it fell short of all 14 measured coefficients, typically by a third. Our checks add no k-points between the lines that a note describes, so a value can occasionally be off by several times what they show, above all where many bands cross near an edge, as in a supercell."}, "notes": ["Each mass is that of one parabolic band with as many electrons and the same conductivity or Seebeck coefficient.", "The values without an axis are for grains of all orientations side by side.", "While one sign of carrier conducts, the coefficient depends on how the relaxation time changes with energy, and not on its length. The second set of values has scattering in proportion to the density of states, which in doped crystals missed measurements by more, nearly always falling short, and sometimes had the wrong sign.", "Doping only moves the Fermi level in the static crystal's bands, which is crude at 10²¹ per cm³. Phonon drag and polarons are left out, and whether the crystal can be so doped or so heated isn't calculated.", "The remaining notes are on the crystal's structure and ground state.", "In a wide-gap oxide of Ti, V, Nb, Ta, Mo or W, the gap in r²SCAN is typically 0 to 15% below the measured edge of absorption, by our tests."], "caution": "Some of these results are doubtful; see the notes after them.", "structure": {"cell": {"a": 17.729, "b": 5.131, "c": 5.316}, "sites": [["Mg", "4a", 0, 0.2411, 0], ["Mg", "8b", 0.1945, 0.2566, 0.1171], ["Ti", "8b", 0.1061, 0.2579, 0.5587], ["O", "4a", 0, 0.1358, 0.6073], ["O", "8b", 0.0798, 0.422, 0.2179], ["O", "8b", 0.1324, 0.0626, 0.8476], ["O", "8b", 0.2062, 0.3721, 0.4913]], "relaxed_in": "r²SCAN", "starting_structure": "a calculated one from the Alexandria database"}, "values": {"net_doping_per_cm3": [1e+18, 1e+19, 1e+20, 1e+21], "seebeck_coefficient_microvolt_per_K": {"300 K": [-686, -488, -295, -136], "600 K": [-793, -594, -397, -209], "900 K": [-840, -642, -444, -249]}, "seebeck_coefficient_with_scattering_by_density_of_states_microvolt_per_K": {"300 K": [-607, -409, -217, -62], "600 K": [-716, -518, -322, -143], "900 K": [-781, -583, -386, -197]}, "seebeck_coefficient_by_axis_microvolt_per_K": {"a": {"300 K": [-622, -424, -230, -81], "600 K": [-729, -531, -334, -153], "900 K": [-788, -590, -392, -202]}, "b": {"300 K": [-708, -510, -317, -156], "600 K": [-813, -614, -417, -226], "900 K": [-853, -655, -457, -260]}, "c": {"300 K": [-686, -488, -295, -132], "600 K": [-789, -591, -394, -205], "900 K": [-837, -638, -440, -246]}}, "conductivity_over_relaxation_time_1e18_per_ohm_m_s": {"300 K": [0.011, 0.11, 1.0, 9.3], "600 K": [0.0082, 0.082, 0.81, 7.6], "900 K": [0.0067, 0.067, 0.66, 6.3]}, "conductivity_over_relaxation_time_by_axis_1e18_per_ohm_m_s": {"a": {"300 K": [0.0027, 0.027, 0.25, 1.3], "600 K": [0.0012, 0.012, 0.12, 0.91], "900 K": [0.00076, 0.0076, 0.075, 0.64]}, "b": {"300 K": [0.0075, 0.075, 0.75, 7.6], "600 K": [0.007, 0.07, 0.69, 6.8], "900 K": [0.0061, 0.061, 0.61, 5.9]}, "c": {"300 K": [0.022, 0.22, 2.1, 19], "600 K": [0.016, 0.16, 1.6, 15], "900 K": [0.013, 0.13, 1.3, 12]}}, "fermi_level_above_the_conduction_band_bottom_eV": {"300 K": [-0.14, -0.08, -0.01, 0.07], "600 K": [-0.34, -0.22, -0.1, 0.03], "900 K": [-0.58, -0.4, -0.22, -0.03]}, "conductivity_mass_in_electron_masses": {"300 K": [2.6, 2.6, 2.7, 3.0], "600 K": [3.4, 3.4, 3.5, 3.7], "900 K": [4.2, 4.2, 4.2, 4.5]}, "seebeck_mass_in_electron_masses": {"300 K": [4.4, 4.4, 4.5, 5.3], "600 K": [5.1, 5.1, 5.1, 5.2], "900 K": [4.9, 4.9, 4.9, 4.8]}, "highest_power_factor_over_relaxation_time_1e10_W_per_m_K2_s": {"300 K": 17, "600 K": 33, "900 K": 39}, "doping_at_that_power_factor_per_cm3": {"300 K": 1e+21, "600 K": 1e+21, "900 K": 1e+21}, "seebeck_coefficient_at_that_power_factor_microvolt_per_K": {"300 K": -136, "600 K": -209, "900 K": -249}, "gap_of_these_bands_eV": 3.34}, "ground_state": {"method": "r²SCAN", "program": "dft", "energy_above_hull_meV_per_atom": 72, "magnetic_order": "none"}, "notes_on_the_results": {"notes": ["The bands have a gap of 3.34 eV, against a gap of 3.35 eV without spin–orbit coupling.", "Within 0.3 eV of their bottom, the conduction bands have minima at Γ (one valley), at a point near k = (1, 0.14, 0) (2 valleys, in one spin–orbit branch, 0.06 eV higher), at the zone-boundary point k = (1, 0, 0) (one valley, in one spin–orbit branch, 0.07 eV higher), at the zone-boundary point k = (0.5, 0.5, 0.5) (one valley, 0.14 eV higher) and further off at other points. Here k is in the reciprocal axes of the conventional cell. Valleys with a barrier of under 15 meV between them count as one. Where the coupling parts the spins, a valley that is named for a point may lie beside it. Where two bands cross, the interpolation can make the crossing look like a valley.", "The sums count the calculated bands' states within 1.2 eV of the band edges, with BoltzTraP2's limit on the Fermi function's argument (fd._FD_XMAX) set to 60. For the second set, our script finds the mean squared velocity at each energy in bins of 0.005 meV, on up to eight randomly shifted k-meshes.", "BoltzTraP2 interpolated the bands from 455 k-points that symmetry leaves distinct, and misses further points near the edges by about 1 meV. The crystal's lattice planes lie up to 8.9 Å apart, so each k-point near a band edge was put on a line of 16 across the zone, at right angles to those planes. As a check, the sums were repeated with lines of half as many, and with a Fourier series that is smoother from one line to the next, each time with other random shifts. That changes the given tables of Seebeck coefficients and conductivities by 1% or less, with a coefficient's size taken as at least 86 μV/K and at most 500.", "The highest power factor is sought among the dopings of 10¹⁷ to 10²¹ per cm³ that give the coefficient the carriers' own sign, and leave the Fermi level within 0.5 eV of the gap. At 300, 600 and 900 K it is still rising at one of those limits."]}, "run_times": {"this_property": ["r²SCAN+SOC single point with band energies, 3 runs (24 atoms, 36 k-points): from 23 s (bands at 25 k-points) to 71 s (bands at 109 k-points) on 16 vCPUs (AMD EPYC), summing to 2.0 min.", "r²SCAN+SOC single point with band energies, 2 runs (24 atoms, 36 k-points): 1.8 min (bands at 159 k-points) and 4.8 min (bands at 158 k-points) on 16 vCPUs (Intel Xeon).", "BoltzTraP2, band interpolation and Boltzmann transport, 3 runs (24 atoms, 54 bands): from 70 s to 1.7 min (both of those: 455 irreducible k-points) on 4 vCPUs (AMD EPYC), summing to 4.1 min.", "BoltzTraP2, band interpolation and search for valleys (24 atoms, 54 bands, 144 irreducible k-points): 5 s on 4 vCPUs (Intel Xeon).", "Together these used 2.6 vCPU-hours."]}}